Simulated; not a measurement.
{"formula": "V8Ga3", "space_group": "C2/m", "property": "plasma frequency and Fermi velocity", "method": {"name": "r²SCAN", "program": "The DFT code and BoltzTraP2 26.3.1", "known_error": "In our tests on 28 metals, its plasma frequencies missed the measured ones by 13% in the median and were mostly too high, most of all in the magnets Fe and FeSn, at 1.7 and 2.6 times the measured."}, "notes": ["BoltzTraP2 interpolated the bands from 1009 irreducible k-points. The sums over the Fermi surface are at 300 K, without spin–orbit coupling. The plasma frequency is Drude's, unscreened. All electrons are taken to have one mean free path λ, which isn't calculated. Correlations that make electrons heavier are left out.", "These are the figures of the magnetic order that is given, and can change much with that order.", "The remaining notes are on the crystal's structure and ground state.", "r²SCAN can give a metal moments that are too large, or that the real one lacks, and can choose the wrong order."], "values": {"plasma_frequency_eV": 1.78, "rms_fermi_velocity_1e5_m_per_s": 1.56, "resistivity_times_mean_free_path_1e-16_ohm_m2": 27.2, "lowest_plasma_frequency_eV": 1.11, "highest_plasma_frequency_eV": 2.38, "resistivity_times_mean_free_path_along_best_axis_1e-16_ohm_m2": 16.6, "resistivity_times_mean_free_path_along_worst_axis_1e-16_ohm_m2": 55.6}, "structure": {"cell": {"a": 9.059, "b": 3.218, "c": 10.696, "beta": 104.45}, "sites": [["V", "4i", 0.1598, 0, 0.2655], ["V", "4i", 0.265, 0, 0.9055], ["V", "4i", 0.3639, 0, 0.5484], ["V", "4i", 0.4473, 0, 0.1787], ["Ga", "2a", 0, 0, 0], ["Ga", "4i", 0.1051, 0, 0.6419]], "relaxed_in": "r²SCAN", "starting_structure": "a calculated one from the Alexandria database"}, "ground_state": {"method": "r²SCAN", "program": "dft", "energy_above_hull_meV_per_atom": 65, "magnetic_order": "antiferromagnetic"}, "notes_on_the_results": {"notes": ["The plasma frequency is 2.38 eV along b, 1.61 at 5° from the normal to the bc plane and 1.11 at 5° from c, with a root mean square of 1.78. On their own k-mesh, these sums have 0.69 states per eV and atom at the Fermi level.", "The resistivity times λ is 16.6 × 10⁻¹⁶ Ω m² along b, 31.2 at 3° from a and 55.6 at 3° from the normal to the ab plane, with a harmonic mean of 27.2."]}, "run_times": {"this_property": ["r²SCAN single point with band energies, 6 runs (11 atoms, 640 k-points, spin-polarised): from 63 s (bands at 143 k-points) to 93 s (bands at 431 k-points) on 16 vCPUs (AMD EPYC), summing to 7.9 min.", "BoltzTraP2, band interpolation and Boltzmann transport, 3 runs (11 atoms, 18 bands): from 4 s (143 irreducible k-points) to 11 s (1,009 irreducible k-points) on 4 vCPUs (AMD EPYC), summing to 20 s.", "Together these used 2.1 vCPU-hours."]}}